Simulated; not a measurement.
{"formula": "Ti3TaN4", "space_group": "Pm-3m", "property": "surface energy and work function", "of": {"face": "(2 1 0)", "terminations": ["half a plane of Ti2N2, with TiTaN2 at 0.96 Å beneath it as cut", "half a plane of Ti2N2, with TiTaN2 at 0.96 Å beneath it as cut"]}, "method": {"name": "r²SCAN on a slab", "program": "dft", "known_error": "In our r²SCAN tests, work functions were 0.2 eV too low on average and up to 0.7 (37 faces of 16 crystals), and five elements' mean surface energies within 21% of measurement; compounds' are untested."}, "notes": ["The surface stress is rough: in our test on one face of a metal, it went from 0.8 to 1.9 N/m with the mesh and the thickness.", "The cut leaves half of one plane on each side, and a face that ends in a whole plane can have very different values.", "The cut breaks 24.4 Ti–Ta (3.03 Å), 24.4 Ti–Ti (3.03 Å), 22.0 Ti–N (2.14 Å) and 7.3 Ta–N (2.14 Å) bonds per nm², for the two new faces together.", "The slab's two sides end in the same planes, but their atoms may lie differently, so its energy and stress are their means, and any pair of numbers has one for each.", "The slab is bare and stoichiometric. A learned potential (PET-OMat) chose its cut and starting positions, from which r²SCAN relaxed it, with its middle held. A reconstruction may have been missed, and no other thickness was tried.", "The values leave out spin–orbit coupling."], "caution": "Some of these results are doubtful; see the notes after them.", "structure": {"cell": {"a": 4.28}, "sites": [["Ti", "3c", 0, 0.5, 0.5], ["Ta", "1a", 0, 0, 0], ["N", "1b", 0.5, 0.5, 0.5], ["N", "3d", 0.5, 0, 0]], "relaxed_in": "r²SCAN", "starting_structure": "an ordered model of a disordered alloy, made by putting other elements into a structure from the Materials Project or the Crystallography Open Database and relaxing it with the learned potential PET-OMat", "slab": {"atoms": 48, "thickness_A": 11.5, "surface_cell": {"a": 4.28, "b": 9.57, "gamma": 90.0}}}, "values": {"mean_surface_energy_J_per_m2": 2.32, "work_function_eV": [3.03, 2.83], "mean_tensile_surface_stress_averaged_over_directions_N_per_m": 2.5, "outer_atoms_move_out_from_slab_middle_A": [{"Ti": -0.18, "N": -0.04}, {"Ti": -0.19, "N": 0.01}]}, "ground_state": {"method": "r²SCAN", "program": "dft", "energy_above_hull_meV_per_atom": 64, "magnetic_order": "none"}, "notes_on_the_results": {"notes": ["The final run, on a finer mesh than the relaxation's, leaves forces of up to 0.08 eV/Å, so the moves are rough.", "Another cut of this face gives 2.23 J/m², as the mean of its two sides."]}, "run_times": {"this_property": ["The learned potential PET-OMat, first guess at the structure, which DFT may not use (8 atoms): 7 s on 4 vCPUs (Intel Xeon).", "The learned potential PET-OMat, screening and relaxations of candidate slabs, 3 runs (at most 112 atoms): from 30 s (1 face) to 56 s (7 faces) on 16 vCPUs, summing to 2.1 min.", "r²SCAN relaxation in a fixed cell, 4 runs (cell with vacuum): from 10 s (24 atoms, 81 k-points, 5 steps) to 88 s (48 atoms, 36 k-points, 6 steps) on 16 vCPUs (AMD EPYC), summing to 3.4 min.", "r²SCAN single point, 4 runs (cell with vacuum): from 11 s (24 atoms, 169 k-points) to 69 s (48 atoms, 78 k-points) on 16 vCPUs (AMD EPYC), summing to 3.1 min.", "r²SCAN single point, 3 runs (8 atoms): from 13 s (2,704 k-points) to 32 s (2,574 k-points) on 4 vCPUs (AMD EPYC), summing to 67 s.", "Together these used 2.4 vCPU-hours.", "These runs were for 4 cuts of its faces together."]}}